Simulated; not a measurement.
{"formula": "Cs", "space_group": "Fm-3m", "property": "relaxed structure and ground state", "method": {"name": "PBE+D3", "program": "dft", "in_general": "The crystal is relaxed with density functional theory in a plane-wave PAW code, using PBE+D3, with spin. That is PBE, a GGA functional, with the D3(BJ) correction for dispersion forces. DFT starts from a learned potential's guess (PET-MAD or PET-OMat) where that lies near the starting structure, and from the starting structure too where the guess goes far. A few collinear magnetic orders are tried wherever a moment survives, and the relaxation keeps the starting symmetry unless such an order lowers it. All this is at 0 K, for perfectly ordered crystals, without zero-point energy, spin–orbit coupling or a Hubbard U."}, "values": {"volume_Å3_per_atom": 110.58, "density_g_per_cm3": 2.0, "formation_energy_eV_per_atom": 0.001, "band_gap_eV": 0.0, "magnetic_order": "none"}, "structure": {"cell": {"a": 7.619}, "sites": [["Cs", "4a", 0, 0, 0]], "relaxed_in": "PBE+D3", "starting_structure": "a calculated one from the Materials Project", "before_relaxation": {"space_group": "Fm-3m", "cell": {"a": 7.897}, "sites": [["Cs", "4a", 0, 0, 0]]}}, "notes_on_the_results": {"notes": ["Relaxed Cs: space group Fm-3m, 1 atom in the primitive cell, 110.58 Å³ per atom, 2.00 g/cm³", "Neighbours: Cs has 12 Cs at 5.39 Å [cuboctahedron].", "Formation energy: 0.001 eV per atom, from bcc Cs (space group Im-3m).", "Magnetism: no moments survive from a start with parallel spins.", "Band gap (PBE+D3): none, so it is a metal. The density of states at the Fermi level, averaged over about 0.1 eV, is 1.30 per eV per atom."]}, "run_times": {"this_calculation": ["PBE+D3 single point (1 atom, 5×5×5 k-mesh, spin-polarised): 1 s on 4 vCPUs (AMD EPYC).", "PBE+D3 relaxation, 2 runs (1 atom): 4 s (9×9×9 k-mesh, 5 steps) and 4 s (2,000 k-points, 4 steps) on 4 vCPUs (AMD EPYC).", "PBE+D3 single point with band energies (1 atom, 432 k-points, bands at 72 k-points): 1 s on 4 vCPUs (AMD EPYC).", "s-dftd3, D3 dispersion energies at several volumes (1 atom): 1 s on 4 vCPUs (AMD EPYC).", "Together these used 44 vCPU-seconds."]}}